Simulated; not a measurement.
{"formula": "Sr5Cu2In", "space_group": "I4/mcm", "property": "orbital make-up of the electronic states", "method": {"name": "r²SCAN, with Löwdin's projections of the states", "program": "our DFT code", "known_error": "In our tests on 61 crystals, our DFT code and VASP agreed within 0.05 eV on a centre and 1 point on a share nine times in ten, but another choice of orbitals often changes a share by 10 to 60% of itself, and typically moves a centre by 0.1 eV, or by 0.3 for an early metal's d and 0.7 for a metal's p."}, "notes": ["Our DFT code projects the states on free atoms' orbitals, made orthogonal by Löwdin's method, and our own script averages over energy, so counts and shares are approximate.", "A shell's centre is the mean energy of the middle 80% of its filled states, over all its element's atoms, and its marks are the means around their 10% and 90% points. Its count includes its share of the bonds, so a formally empty shell has one too.", "Energies are from the Fermi level, and states are counted down to −12 eV, or −17 for In 5s and In 5p. A shell may have gaps between its marks, so its centre is a mean and needn't be a level. Weight in a distant band can pull a mark far out, and the centre too.", "Densities of states are of both spins, and are converged to about 5%, except beside narrow peaks and in dips. Those at the Fermi level are averaged over about 0.1 eV, so beside a steep edge they take in its tail.", "The rest of the states lies in shells that aren't named, such as most elements' outer s, or in no orbital, as between the atoms. Most metals' empty p shells aren't projected on, so their neighbours' counts and shares take in part of that weight.", "The empty d shell of Sr is projected on for the shares, and not for the counts.", "The d shell of Sr is wide enough to take in part of the neighbours' states, so its weight at the Fermi level can be too high.", "These states are calculated without spin–orbit coupling, which would split In 5p."], "values": {"filled_shells": {"Cu 3d": {"electrons_per_atom": 9.9, "centre_eV": -2.89, "lower_mark_eV": -3.3, "upper_mark_eV": -2.5}, "In 5s": {"electrons_per_atom": 1.7, "centre_eV": -5.18, "lower_mark_eV": -5.6, "upper_mark_eV": -2.9}, "In 5p": {"electrons_per_atom": 3.6, "centre_eV": -1.03, "lower_mark_eV": -2.1, "upper_mark_eV": -0.3}}, "states_at_the_fermi_level_per_eV_per_atom": 0.61, "mean_states_per_eV_per_atom_in_ranges_from_the_fermi_level": {"−1.5 to 0 eV": 0.57, "−0.3 to 0 eV": 0.56, "0 to 0.3 eV": 0.83, "0 to 1.5 eV": 0.89}, "shares_at_the_fermi_level_percent": {"Sr 4d": 55, "In 5p": 20, "Cu 3d": 2, "the rest": 24}, "states_at_the_fermi_level_per_eV_per_atom_of_its_element": {"Sr 4d": 0.54, "Cu 3d": 0.041, "In 5s": 0.017, "In 5p": 0.96}}, "structure": {"cell": {"a": 8.426, "c": 15.752}, "sites": [["Sr", "4c", 0, 0, 0], ["Sr", "16l", 0.1734, 0.6734, 0.1401], ["Cu", "8h", 0.3974, 0.8974, 0], ["In", "4a", 0, 0, 0.25]], "relaxed_in": "r²SCAN", "starting_structure": "a calculated one from the Alexandria database"}, "ground_state": {"method": "r²SCAN", "program": "our DFT code", "energy_above_hull_meV_per_atom": 34, "magnetic_order": "none"}, "notes_on_the_results": {"notes": ["Within 1.5 eV of the Fermi level the density of states, per eV and atom and averaged over about 0.1 eV, is highest (1.53) at the upper end of that range. Within 1.5 eV of the Fermi level it is lowest (0.23) at +1.20 eV."]}, "run_times": {"this_property": ["Our DFT code, r²SCAN single point with density of states, 2 runs (16 atoms, 5×5×5 k-mesh, 9×9×9 k-mesh for the density of states): 67 s to 1.8 min each on 16 vCPUs (Intel Xeon).", "Of these, the runs added for the analysis of the shells (methods run: r²SCAN) used 28 vCPU-minutes.", "Of these, the runs added for the analysis of the Fermi level (methods run: r²SCAN) used 18 vCPU-minutes.", "A calculation may also rest on runs that weren't added for it."]}}